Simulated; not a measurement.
{"formula": "SrIrGe3", "space_group": "I4mm", "property": "relaxed structure and formation energy", "method": {"name": "r²SCAN", "program": "dft", "known_error": "On alloys and other crystals with few anions or none in our tests, it missed measured formation enthalpies by 0.05 eV per atom and volumes by 1.5% on average."}, "notes": ["A learned potential took the relaxation's first steps, and DFT finished it. No distortion of lower symmetry was looked for, except any that an order of spins or orbitals brings, so the crystal may be unstable against one.", "The values with spin–orbit coupling rest on a further run, with no atom moved. All the others leave it out.", "The hull is built from a list of measured and predicted phases of these elements, in the same method. Most of those were relaxed by a learned potential and then loosely by DFT, which in a few left the potential's cell as it was.", "In our tests the cohesive energies of 22 transition metals missed by 0.4 eV per atom on average, and a compound carries its elements' errors in proportion.", "The states at the Fermi level are averaged over about 0.1 eV.", "A label such as Ge1 counts that element's sites, in the structure's order.", "The formation energy is relative to fcc Sr (ferromagnetic in r²SCAN, unlike the real metal; the moments lower it by about 8 meV per atom), fcc Ir and diamond Ge.", "Our list of phases has no other structure of this formula, so none was compared."], "structure": {"cell": {"a": 4.48, "c": 10.095}, "sites": [["Sr", "2a", 0, 0, 0], ["Ir", "2a", 0, 0, 0.3499], ["Ge", "2a", 0, 0, 0.5879], ["Ge", "4b", 0, 0.5, 0.2462]], "relaxed_in": "r²SCAN", "before_relaxation": {"source": "a calculated one from the Materials Project", "space_group": "I4mm", "cell": {"a": 4.479, "c": 10.108}, "sites": [["Sr", "2a", 0, 0, 0], ["Ir", "2a", 0, 0, 0.3504], ["Ge", "2a", 0, 0, 0.5883], ["Ge", "4b", 0, 0.5, 0.2461]]}}, "values": {"formation_energy_eV_per_atom": -0.576, "energy_above_hull_meV_per_atom": 0, "cohesive_energy_eV_per_atom": 4.69, "band_gap_eV": 0.0, "states_at_fermi_level_per_eV_per_atom": 0.32, "unenhanced_sommerfeld_coefficient_mJ_per_K2_per_mol_of_atoms": 0.75, "density_g_per_cm3": 8.16, "volume_Å3_per_atom": 20.27, "magnetic_order": "none", "formation_energy_with_spin_orbit_eV_per_atom": -0.57, "band_gap_with_spin_orbit_eV": 0.0, "states_at_fermi_level_with_spin_orbit_per_eV_per_atom": 0.33, "dimensions_of_bonding": 3, "is_polar": true, "nearest_neighbours_Å": {"Ir–Ge": 2.4, "Sr–Ge": 3.29}, "neighbours": {"Sr": "12 Ge (4 at 3.29, 4 at 3.35 and 4 at 3.40 Å) and 5 Ir (4 at 3.51 and 1 at 3.53 Å)", "Ir": "5 Ge (1 at 2.40 and 4 at 2.47 Å) and 5 Sr (4 at 3.51 and 1 at 3.53 Å)", "Ge1": "1 Ir at 2.40 Å, 4 Ge at 2.75 Å and 4 Sr at 3.29 Å", "Ge2": "2 Ir at 2.47 Å (130° apart), 2 Ge at 2.75 Å and 4 Sr (2 at 3.35 and 2 at 3.40 Å) [4 more Ge at 3.17 Å]"}, "lowest_mixture_of_other_formulas": [{"formula": "SrIr2Ge2", "space_group": "I4/mmm", "share_of_atoms": 0.5, "formation_energy_eV_per_atom": -0.721, "structure_is_from": "the Materials Project"}, {"formula": "SrGe2", "space_group": "P-3m1", "share_of_atoms": 0.3, "formation_energy_eV_per_atom": -0.572, "structure_is_from": "the Materials Project"}, {"formula": "Ge", "share_of_atoms": 0.2}], "energy_above_that_mixture_meV_per_atom": -44}, "notes_on_the_results": {"notes": ["The relaxed crystal is itself among the listed phases, one from the Materials Project, and the Materials Project or the COD lists a sample in its space group.", "No lower state came from starting with parallel or opposed spins."]}, "run_times": {"relaxation_and_ground_state": ["r²SCAN single point, 10 runs: from 3 s (5 atoms, 400 k-points, light settings) to 58 s (10 atoms, 216 k-points, spin-polarised, light settings) on 4 vCPUs, summing to 2.3 min.", "r²SCAN single point (10 atoms, 256 k-points, spin-polarised, light settings): 30 s on 16 vCPUs (AMD EPYC).", "r²SCAN relaxation (5 atoms, 400 k-points, 4 steps): 15 s on 4 vCPUs (AMD EPYC).", "r²SCAN single point with band energies (5 atoms, 432 k-points, bands at 199 k-points): 39 s on 4 vCPUs (Intel Xeon).", "r²SCAN single point with density of states (5 atoms, 243 k-points, 1,944-point k-mesh for the density of states): 18 s on 4 vCPUs (Intel Xeon).", "r²SCAN+SOC single point with density of states (5 atoms, 243 k-points, 1,944-point k-mesh for the density of states): 35 s on 16 vCPUs (Intel Xeon).", "Together these used 31 vCPU-minutes."]}}